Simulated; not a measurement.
{"formula": "BaPdSn2", "space_group": "R-3m", "property": "optical response and colour of a metal", "method": {"name": "r²SCAN", "program": "dft", "known_error": "In our tests on 21 metals, its reflectance near 633 nm missed the measured one by 4 percentage points in the median, but by 19 to 28 in copper, TiN and AuAl₂, and in an earlier test by 38 in VN."}, "notes": ["The spectrum is that of independent particles, without local fields or spin–orbit coupling. The free electrons' damping isn't calculated, but taken as 0.1 eV. The transitions between bands are smeared by 0.1 eV, and their lifetimes, which would smooth peaks and dips, are left out.", "A reflectance is a flat surface's at normal incidence, and the colour is that of its mirror reflection in daylight. They and ε are means over polarisations. The film is free-standing and has that mean ε, and the sunlight is AM1.5G. The sphere is far smaller than the wavelength, and a value for a range is a mean over photon energy. The dip is the lowest clear local minimum from 390 to 750 nm, and its place is only rough.", "The lowest plasmon is taken as the first energy at which ε₁ rises through zero with an ε₂ under 2, or under 5 if that zero is sharp. The strongest peak of energy loss can lie far higher. Over 8 eV ε₁ often grazes zero, so the plasmon can be many eV wide, and another zero could have counted. Its energy hasn't been tested against measurement."], "structure": {"cell": {"a": 4.579, "c": 19.005}, "sites": [["Ba", "3a", 0, 0, 0], ["Pd", "3b", 0, 0, 0.5], ["Sn", "6c", 0, 0, 0.211]], "relaxed_in": "r²SCAN", "starting_structure": "a calculated one from the Alexandria database"}, "values": {"unscreened_plasma_energy_of_free_electrons_eV": 3.97, "least_unscreened_plasma_energy_over_polarisations_eV": 2.78, "polarisation_of_plasmon_and_onset": "across c", "lowest_plasmon_eV": 11.21, "interband_onset_eV": null, "reflectance_percent": {"450 nm": 40, "550 nm": 41, "633 nm": 43, "650 nm": 44}, "permittivity_at_633_nm": {"ε1": 1.3, "ε2": 11}, "dip_in_reflectance": {"wavelength_nm": 500, "reflectance_percent": 39}, "interband_ε2": {"0.5 eV": 12, "0.75 eV": 11, "1 eV": 15, "1.25 eV": 18, "1.5 eV": 17, "2 eV": 11, "3 eV": 11, "5 eV": 5.8}, "colour_CIELAB": {"L*": 70, "a*": 2, "b*": 1, "C*": 2}, "sunlight_absorbed_by_an_opaque_piece_percent": 53, "daylight_through_a_10_nm_film_percent": 40, "width_of_hyperbolic_range_eV": 0.0, "absorption_of_a_small_sphere_in_water_um2_per_um3": {"400 to 700 nm": 17, "700 to 1350 nm": 7.2}, "mean_interband_ε2_from_800_to_2500_nm": 14}, "ground_state": {"method": "r²SCAN", "program": "dft", "energy_above_hull_meV_per_atom": 11, "magnetic_order": "none"}, "notes_on_the_results": {"notes": ["The free electrons' plasma energy is 3.97 eV (4.5 across c and 2.8 along c). The plasmon is given for light polarised across c, where the crystal conducts best. That polarisation's ε₁ first rises through zero at 0.98 eV, but with an ε₂ of 19 that is too damped to count as a plasmon. The lowest zero that is sharp, or has little loss, is the plasmon at 11.21 eV.", "Up to 8 eV, the mean ε₂ of the transitions between bands has local peaks of 18 at 1.3 eV and 12 at 2.9 eV. For light polarised across c, the ε₂ of the transitions between bands is already over 1 at 0.3 eV, the lowest energy that is looked at, so no onset is given. A clear window, in which it stays under 1 just above the plasmon, is looked for only where the plasmon lies under 5 eV.", "At 633 nm, by axis, ε is −1.3 + 14i across c and 6.7 + 6.8i along c. Depending on the polarisation, it reflects 49% across c and 30% along c, a contrast of 20 points by the unrounded values.", "The absorption of a small sphere of it in water has no strong, clear peak between 0.5 and 5 eV, but rises to 84 μm² per μm³ by 5 eV. The sphere's plasmon needs ε₁ near −3.5 and a small ε₂.", "From 1.38 eV to 2.34 eV, ε₁ is negative for one polarisation and positive for another, and that is the widest of several such stretches. But to count as hyperbolic it has to be larger in size than ε₂ in both, and no such range is 0.05 eV wide. Within that stretch it comes nearest at 1.72 eV, where ε is −2.6 + 17i across c and 5.6 + 8.6i along c.", "The remaining notes are on the crystal's structure and ground state.", "The crystal lies 11 meV per atom above another structure of this formula, one built by analogy with a form of CaPdSn₂, in space group Cmcm."]}, "run_times": {"this_property": ["r²SCAN single point with independent-particle optics (4 atoms, 675 k-points, 71 bands, k·p interpolation between the k-points): 23 s on 4 vCPUs (AMD EPYC)."]}}